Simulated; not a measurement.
{"material": "amorphous Hf₀.₈Mg₀.₂O₁.₁N₀.₄₇ on GaN", "family": "amorphous insulators on GaN and silicon carbide", "design": {"channel": "GaN", "host": "Hf", "guest": "Mg", "share": 0.2, "nitrogen": 0.3}, "what": "one periodic stack of amorphous Hf₀.₈Mg₀.₂O₁.₁N₀.₄₇ and GaN(0001), with two interfaces", "formula": "Ga120Hf36Mg9H18N144O54", "method": "Quenched from the melt with the learned potential PET-MAD, and partly relaxed in r²SCAN with the channel's inner planes held. The barriers use this stack's line-up, HSE06 edges for the channel, and dielectric-dependent PBE0 edges for the vibrating glass. The channel is two mirrored halves, whose backs are capped with hydrogen and face each other across a gap.", "check_against_measurements": {"summary": "Barriers for holes were compared with 18 photoemission values from three groups, mostly of simple oxides on GaN. A change of insulator within one group's values was 0.63 eV off, against 1.03 eV for predicting no change, but among the metal oxides alone it was hardly better than predicting no change. Barriers for electrons failed the same check (1.6 eV off, no better than no change), and oxynitrides, the interface's own dipole and the other properties are unchecked.", "properties": {"barrier for holes": {"bar": "missed, with an error in a change of 0.63 eV, where 0.5 was allowed and predicting no change gives 1.03", "least_change_taken_as_resolved": "0.65 eV"}}, "failed": {"barrier for electrons": "an error in a change of 1.63 eV, against a bar of 0.50 and 1.60 for predicting no change"}}, "known_limit": "Against 12 measured cases on GaN and SiC, ten of this method's conduction edges were within about 0.8 eV, as often high as low. MgO's was about 3 eV too low, and that of an oxide of Al and Ti 1.5 eV too high. So a change in the barrier for electrons between insulators was no better than predicting none.", "caveats": ["By our own rule, a cell is partly crystallised if its cations' strongest Bragg peak is over half a perfect crystal's. Glassy ones have 0.15 to 0.4 of it, and some lie between.", "The hybrid's gaps of these glasses can miss those of real films by about 2 eV either way. Silica's is 9.9 eV against a measured 8.9 (Afanas'ev and Stesmans, 2000), and MgO's barriers on GaN are 2.3 eV for holes and 0.1 for electrons, against a measured 1.2 and 2.8 (Supardan and colleagues, 2019)."], "against_photoemission": "This very pair wasn't compared. In the check's HfO₂ on GaN, the barrier for holes is 0.31 eV above the median of 2 series of measurements (whose values span 1.3 eV). Nitrogen moves the valence edge, and this design may miss by another amount.", "quench_ps": 13.8, "partly_crystallised": false, "strongest_bragg_peak_of_the_cations": 0.242, "barriers_ev": {"electrons": 1.477, "holes": -0.147}, "r2scan_gap_at_one_k_point_ev": 1.461, "largest_force_left_ev_angstrom": 0.098, "structure_from_learned_potential": {"lattice_angstrom": [[9.567, 5.524, 0.0], [-9.567, 5.524, 0.0], [0.0, 0.0, 46.664]], "sites_fractional": [["Ga", 0.0074, 0.5081, 0.6035], ["Ga", 0.1724, 0.8403, 0.6015], ["Ga", 0.0038, 0.0056, 0.5987], ["Ga", 0.1695, 0.3436, 0.6014], ["Ga", 0.3384, 0.6739, 0.6023], ["Ga", 0.3355, 0.1716, 0.5983], ["Ga", 0.5054, 0.5098, 0.6012], ["Ga", 0.6691, 0.8381, 0.6025], ["Ga", 0.5019, 0.0002, 0.6004], ["Ga", 0.6699, 0.3384, 0.5932], ["Ga", 0.8381, 0.6737, 0.6033], ["Ga", 0.8412, 0.1764, 0.6004], ["N", 0.171, 0.6715, 0.5882], ["N", 0.3388, 0.0055, 0.5863], ["N", 0.1693, 0.1752, 0.5867], ["N", 0.3389, 0.5078, 0.5875], ["N", 0.5039, 0.8363, 0.5873], ["N", 0.5042, 0.3419, 0.5871], ["N", 0.6729, 0.6736, 0.5878], ["N", 0.8349, 0.0055, 0.5875], ["N", 0.6696, 0.17, 0.5877], ["N", 0.8389, 0.5062, 0.5885], ["N", 0.0029, 0.8369, 0.5872], ["N", 0.0034, 0.3431, 0.587], ["Ga", 0.1677, 0.6672, 0.5461], ["Ga", 0.3334, 0.9996, 0.545], ["Ga", 0.1663, 0.1679, 0.545], ["Ga", 0.3338, 0.5013, 0.5458], ["Ga", 0.5002, 0.8326, 0.5456], ["Ga", 0.4989, 0.3349, 0.5443], ["Ga", 0.6679, 0.668, 0.546], ["Ga", 0.8328, 0.9998, 0.5455], ["Ga", 0.6669, 0.1649, 0.5447], ["Ga", 0.8372, 0.5037, 0.5453], ["Ga", 0.0004, 0.8333, 0.5456], ["Ga", 0.001, 0.3352, 0.5455], ["N", 0.0, 0.5, 0.5319], ["N", 0.1667, 0.8333, 0.5319], ["N", 0.0, 0.0, 0.5319], ["N", 0.1667, 0.3333, 0.5319], ["N", 0.3333, 0.6667, 0.5319], ["N", 0.3333, 0.1667, 0.5319], ["N", 0.5, 0.5, 0.5319], ["N", 0.6667, 0.8333, 0.5319], ["N", 0.5, 0.0, 0.5319], ["N", 0.6667, 0.3333, 0.5319], ["N", 0.8333, 0.6667, 0.5319], ["N", 0.8333, 0.1667, 0.5319], ["Ga", 0.0, 0.5, 0.49], ["Ga", 0.1667, 0.8333, 0.49], ["Ga", 0.0, 0.0, 0.49], ["Ga", 0.1667, 0.3333, 0.49], ["Ga", 0.3333, 0.6667, 0.49], ["Ga", 0.3333, 0.1667, 0.49], ["Ga", 0.5, 0.5, 0.49], ["Ga", 0.6667, 0.8333, 0.49], ["Ga", 0.5, 0.0, 0.49], ["Ga", 0.6667, 0.3333, 0.49], ["Ga", 0.8333, 0.6667, 0.49], ["Ga", 0.8333, 0.1667, 0.49], ["N", 0.1667, 0.6667, 0.4762], ["N", 0.3333, 1.0, 0.4762], ["N", 0.1667, 0.1667, 0.4762], ["N", 0.3333, 0.5, 0.4762], ["N", 0.5, 0.8333, 0.4762], ["N", 0.5, 0.3333, 0.4762], ["N", 0.6667, 0.6667, 0.4762], ["N", 0.8333, 1.0, 0.4762], ["N", 0.6667, 0.1667, 0.4762], ["N", 0.8333, 0.5, 0.4762], ["N", 0.0, 0.8333, 0.4762], ["N", 1.0, 0.3333, 0.4762], ["Ga", 0.1667, 0.6667, 0.4343], ["Ga", 0.3333, 1.0, 0.4343], ["Ga", 0.1667, 0.1667, 0.4343], ["Ga", 0.3333, 0.5, 0.4343], ["Ga", 0.5, 0.8333, 0.4343], ["Ga", 0.5, 0.3333, 0.4343], ["Ga", 0.6667, 0.6667, 0.4343], ["Ga", 0.8333, 1.0, 0.4343], ["Ga", 0.6667, 0.1667, 0.4343], ["Ga", 0.8333, 0.5, 0.4343], ["Ga", 0.0, 0.8333, 0.4343], ["Ga", 1.0, 0.3333, 0.4343], ["N", 0.0, 0.5, 0.4206], ["N", 0.1667, 0.8333, 0.4206], ["N", 0.0, 0.0, 0.4206], ["N", 0.1667, 0.3333, 0.4206], ["N", 0.3333, 0.6667, 0.4206], ["N", 0.3333, 0.1667, 0.4206], ["N", 0.5, 0.5, 0.4206], ["N", 0.6667, 0.8333, 0.4206], ["N", 0.5, 0.0, 0.4206], ["N", 0.6667, 0.3333, 0.4206], ["N", 0.8333, 0.6667, 0.4206], ["N", 0.8333, 0.1667, 0.4206], ["Ga", 0.0, 0.5, 0.3786], ["Ga", 0.1667, 0.8333, 0.3786], ["Ga", 0.0, 0.0, 0.3786], ["Ga", 0.1667, 0.3333, 0.3786], ["Ga", 0.3333, 0.6667, 0.3786], ["Ga", 0.3333, 0.1667, 0.3786], ["Ga", 0.5, 0.5, 0.3786], ["Ga", 0.6667, 0.8333, 0.3786], ["Ga", 0.5, 0.0, 0.3786], ["Ga", 0.6667, 0.3333, 0.3786], ["Ga", 0.8333, 0.6667, 0.3786], ["Ga", 0.8333, 0.1667, 0.3786], ["N", 0.1667, 0.6667, 0.3649], ["N", 0.3333, 1.0, 0.3649], ["N", 0.1667, 0.1667, 0.3649], ["N", 0.3333, 0.5, 0.3649], ["N", 0.5, 0.8333, 0.3649], ["N", 0.5, 0.3333, 0.3649], ["N", 0.6667, 0.6667, 0.3649], ["N", 0.8333, 1.0, 0.3649], ["N", 0.6667, 0.1667, 0.3649], ["N", 0.8333, 0.5, 0.3649], ["N", 0.0, 0.8333, 0.3649], ["N", 1.0, 0.3333, 0.3649], ["H", 0.3333, 1.0, 0.3431], ["H", 0.1667, 0.1667, 0.3431], ["H", 0.3333, 0.5, 0.3431], ["H", 0.5, 0.8333, 0.3431], ["H", 0.6667, 0.6667, 0.3431], ["H", 0.6667, 0.1667, 0.3431], ["H", 0.8333, 0.5, 0.3431], ["H", 0.0, 0.8333, 0.3431], ["H", 1.0, 0.3333, 0.3431], ["Ga", 0.9987, 0.4942, 0.001], ["Ga", 0.1579, 0.8294, 0.9993], ["Ga", 0.9904, 0.9913, 0.9949], ["Ga", 0.1644, 0.3269, 0.9992], ["Ga", 0.3262, 0.6603, 0.0009], ["Ga", 0.3292, 0.1618, 0.9992], ["Ga", 0.497, 0.4949, 0.001], ["Ga", 0.6619, 0.8282, 0.0022], ["Ga", 0.4925, 0.9896, 0.0016], ["Ga", 0.6597, 0.3221, 0.0023], ["Ga", 0.829, 0.6576, 0.9979], ["Ga", 0.831, 0.1658, 0.0024], ["N", 0.1626, 0.6661, 0.0138], ["N", 0.3258, 0.9948, 0.0134], ["N", 0.1587, 0.1567, 0.0115], ["N", 0.329, 0.4944, 0.0139], ["N", 0.4944, 0.825, 0.0148], ["N", 0.4948, 0.3282, 0.014], ["N", 0.6649, 0.6618, 0.0132], ["N", 0.8304, 0.9948, 0.0134], ["N", 0.6594, 0.1565, 0.0151], ["N", 0.8287, 0.4919, 0.014], ["N", 0.9927, 0.829, 0.0123], ["N", 0.0014, 0.329, 0.0147], ["Ga", 0.1661, 0.6673, 0.0557], ["Ga", 0.3318, 0.9994, 0.0555], ["Ga", 0.1648, 0.1646, 0.0545], ["Ga", 0.3326, 0.4991, 0.0557], ["Ga", 0.4993, 0.8324, 0.0563], ["Ga", 0.4991, 0.3326, 0.0559], ["Ga", 0.6672, 0.6658, 0.0556], ["Ga", 0.8343, 0.9994, 0.0554], ["Ga", 0.6659, 0.1653, 0.0565], ["Ga", 0.8331, 0.4997, 0.0556], ["Ga", 0.999, 0.8334, 0.0546], ["Ga", 0.001, 0.3332, 0.0561], ["N", 0.0, 0.5, 0.0694], ["N", 0.1667, 0.8333, 0.0694], ["N", 0.0, 0.0, 0.0694], ["N", 0.1667, 0.3333, 0.0694], ["N", 0.3333, 0.6667, 0.0694], ["N", 0.3333, 0.1667, 0.0694], ["N", 0.5, 0.5, 0.0694], ["N", 0.6667, 0.8333, 0.0694], ["N", 0.5, 0.0, 0.0694], ["N", 0.6667, 0.3333, 0.0694], ["N", 0.8333, 0.6667, 0.0694], ["N", 0.8333, 0.1667, 0.0694], ["Ga", 0.0, 0.5, 0.1113], ["Ga", 0.1667, 0.8333, 0.1113], ["Ga", 0.0, 0.0, 0.1113], ["Ga", 0.1667, 0.3333, 0.1113], ["Ga", 0.3333, 0.6667, 0.1113], ["Ga", 0.3333, 0.1667, 0.1113], ["Ga", 0.5, 0.5, 0.1113], ["Ga", 0.6667, 0.8333, 0.1113], ["Ga", 0.5, 0.0, 0.1113], ["Ga", 0.6667, 0.3333, 0.1113], ["Ga", 0.8333, 0.6667, 0.1113], ["Ga", 0.8333, 0.1667, 0.1113], ["N", 0.1667, 0.6667, 0.125], ["N", 0.3333, 1.0, 0.125], ["N", 0.1667, 0.1667, 0.125], ["N", 0.3333, 0.5, 0.125], ["N", 0.5, 0.8333, 0.125], ["N", 0.5, 0.3333, 0.125], ["N", 0.6667, 0.6667, 0.125], ["N", 0.8333, 1.0, 0.125], ["N", 0.6667, 0.1667, 0.125], ["N", 0.8333, 0.5, 0.125], ["N", 0.0, 0.8333, 0.125], ["N", 1.0, 0.3333, 0.125], ["Ga", 0.1667, 0.6667, 0.167], ["Ga", 0.3333, 1.0, 0.167], ["Ga", 0.1667, 0.1667, 0.167], ["Ga", 0.3333, 0.5, 0.167], ["Ga", 0.5, 0.8333, 0.167], ["Ga", 0.5, 0.3333, 0.167], ["Ga", 0.6667, 0.6667, 0.167], ["Ga", 0.8333, 1.0, 0.167], ["Ga", 0.6667, 0.1667, 0.167], ["Ga", 0.8333, 0.5, 0.167], ["Ga", 0.0, 0.8333, 0.167], ["Ga", 1.0, 0.3333, 0.167], ["N", 0.0, 0.5, 0.1807], ["N", 0.1667, 0.8333, 0.1807], ["N", 0.0, 0.0, 0.1807], ["N", 0.1667, 0.3333, 0.1807], ["N", 0.3333, 0.6667, 0.1807], ["N", 0.3333, 0.1667, 0.1807], ["N", 0.5, 0.5, 0.1807], ["N", 0.6667, 0.8333, 0.1807], ["N", 0.5, 0.0, 0.1807], ["N", 0.6667, 0.3333, 0.1807], ["N", 0.8333, 0.6667, 0.1807], ["N", 0.8333, 0.1667, 0.1807], ["Ga", 0.0, 0.5, 0.2226], ["Ga", 0.1667, 0.8333, 0.2226], ["Ga", 0.0, 0.0, 0.2226], ["Ga", 0.1667, 0.3333, 0.2226], ["Ga", 0.3333, 0.6667, 0.2226], ["Ga", 0.3333, 0.1667, 0.2226], ["Ga", 0.5, 0.5, 0.2226], ["Ga", 0.6667, 0.8333, 0.2226], ["Ga", 0.5, 0.0, 0.2226], ["Ga", 0.6667, 0.3333, 0.2226], ["Ga", 0.8333, 0.6667, 0.2226], ["Ga", 0.8333, 0.1667, 0.2226], ["N", 0.1667, 0.6667, 0.2363], ["N", 0.3333, 1.0, 0.2363], ["N", 0.1667, 0.1667, 0.2363], ["N", 0.3333, 0.5, 0.2363], ["N", 0.5, 0.8333, 0.2363], ["N", 0.5, 0.3333, 0.2363], ["N", 0.6667, 0.6667, 0.2363], ["N", 0.8333, 1.0, 0.2363], ["N", 0.6667, 0.1667, 0.2363], ["N", 0.8333, 0.5, 0.2363], ["N", 0.0, 0.8333, 0.2363], ["N", 1.0, 0.3333, 0.2363], ["H", 0.3333, 1.0, 0.2582], ["H", 0.1667, 0.1667, 0.2582], ["H", 0.3333, 0.5, 0.2582], ["H", 0.5, 0.8333, 0.2582], ["H", 0.6667, 0.6667, 0.2582], ["H", 0.6667, 0.1667, 0.2582], ["H", 0.8333, 0.5, 0.2582], ["H", 0.0, 0.8333, 0.2582], ["H", 1.0, 0.3333, 0.2582], ["N", 0.4292, 0.6495, 0.7604], ["Mg", 0.9718, 0.3414, 0.7753], ["Hf", 0.5984, 0.5633, 0.8257], ["Hf", 0.454, 0.7614, 0.799], ["O", 0.4674, 0.7687, 0.9061], ["O", 0.16, 0.4216, 0.7615], ["O", 0.8133, 0.1648, 0.7427], ["O", 0.8822, 0.0786, 0.8506], ["Mg", 0.8755, 0.5384, 0.6694], ["Hf", 0.8243, 0.4575, 0.9449], ["O", 0.0133, 0.713, 0.6927], ["O", 0.199, 0.7287, 0.7403], ["O", 0.5386, 0.3665, 0.9146], ["O", 0.6335, 0.2572, 0.7434], ["O", 0.0711, 0.1322, 0.7424], ["Hf", 0.6713, 0.4999, 0.8876], ["N", 0.0359, 0.6686, 0.8494], ["O", 0.8623, 0.193, 0.6401], ["Hf", 0.8524, 0.2013, 0.8753], ["O", 0.5244, 0.1593, 0.6874], ["Hf", 0.3009, 0.8192, 0.9378], ["N", 0.8349, 0.6354, 0.9578], ["Hf", 0.5358, 0.9564, 0.884], ["O", 0.8292, 0.1636, 0.9634], ["O", 0.0076, 0.3455, 0.9028], ["O", 0.0135, 0.5182, 0.6439], ["Mg", 0.2442, 0.583, 0.7331], ["O", 0.5461, 0.4667, 0.7871], ["O", 0.8363, 0.4734, 0.9021], ["O", 0.348, 0.6831, 0.6431], ["O", 0.8614, 0.8696, 0.6879], ["O", 0.1026, 0.8731, 0.8005], ["O", 0.5975, 0.9609, 0.792], ["Hf", 0.3644, 0.0407, 0.6612], ["O", 0.3457, 0.5023, 0.9128], ["Mg", 0.9344, 0.773, 0.8641], ["N", 0.172, 0.3617, 0.6412], ["Hf", 0.0829, 0.7123, 0.7746], ["Hf", 0.4838, 0.2789, 0.7635], ["O", 0.4081, 0.3964, 0.7396], ["Hf", 0.35, 0.3252, 0.9336], ["O", 0.499, 0.9902, 0.64], ["Hf", 0.1323, 0.0433, 0.7762], ["N", 0.6695, 0.8473, 0.6435], ["O", 0.2732, 0.7624, 0.7997], ["O", 0.1455, 0.8314, 0.9567], ["Hf", 0.8432, 0.0267, 0.6628], ["N", 0.1835, 0.8563, 0.6413], ["Hf", 0.3326, 0.4451, 0.7799], ["N", 0.6939, 0.0107, 0.694], ["N", 0.7268, 0.0459, 0.9039], ["O", 0.4884, 0.5018, 0.9607], ["Hf", 0.391, 0.6195, 0.8716], ["O", 0.2565, 0.204, 0.9006], ["O", 0.3421, 0.8627, 0.6888], ["Hf", 0.795, 0.0061, 0.9418], ["Hf", 0.0451, 0.5351, 0.8778], ["Hf", 0.2391, 0.2036, 0.7169], ["N", 0.1956, 0.0312, 0.6885], ["Hf", 0.5608, 0.6349, 0.7311], ["O", 0.5137, 0.5332, 0.6413], ["Hf", 0.8679, 0.0318, 0.7271], ["O", 0.8069, 0.7061, 0.8988], ["O", 0.6572, 0.2987, 0.9625], ["N", 0.934, 0.9962, 0.7903], ["O", 0.5449, 0.5731, 0.868], ["N", 0.9994, 0.4742, 0.9611], ["Hf", 0.4813, 0.6603, 0.9414], ["Hf", 0.5336, 0.1947, 0.8371], ["Hf", 0.6958, 0.1989, 0.7074], ["N", 0.3194, 0.6581, 0.9596], ["O", 0.2865, 0.241, 0.7884], ["Hf", 0.8321, 0.781, 0.7872], ["O", 0.5382, 0.1914, 0.7956], ["Mg", 0.4991, 0.1437, 0.9434], ["O", 0.6967, 0.5855, 0.7027], ["O", 0.3525, 0.1808, 0.9594], ["N", 0.7541, 0.8062, 0.743], ["Hf", 0.0164, 0.3488, 0.669], ["O", 0.1841, 0.5198, 0.6906], ["N", 0.8117, 0.675, 0.8264], ["O", 0.3397, 0.1769, 0.6373], ["O", 0.848, 0.3658, 0.6883], ["O", 0.8926, 0.3793, 0.8526], ["N", 0.951, 0.9632, 0.9532], ["Mg", 0.1835, 0.1899, 0.6561], ["O", 0.8304, 0.206, 0.7997], ["Hf", 0.5188, 0.8591, 0.6716], ["N", 0.6401, 0.4068, 0.8462], ["Hf", 0.9578, 0.8054, 0.9332], ["O", 0.6576, 0.7729, 0.8079], ["Hf", 0.23, 0.9154, 0.7215], ["O", 0.0764, 0.8816, 0.8946], ["N", 0.8415, 0.6762, 0.6439], ["Hf", 0.1378, 0.4638, 0.9363], ["Mg", 0.1874, 0.6913, 0.6645], ["O", 0.1681, 0.6449, 0.9122], ["N", 0.8673, 0.637, 0.7643], ["O", 0.3193, 0.3366, 0.6848], ["O", 0.6439, 0.8301, 0.9607], ["Hf", 0.8786, 0.7237, 0.7264], ["Hf", 0.6805, 0.6824, 0.6655], ["O", 0.1893, 0.335, 0.9582], ["Hf", 0.7921, 0.0214, 0.8123], ["N", 0.3224, 0.1058, 0.7432], ["Hf", 0.0262, 0.8584, 0.6627], ["N", 0.5028, 0.6779, 0.6926], ["O", 0.1993, 0.5204, 0.8605], ["Mg", 0.2173, 0.845, 0.8308], ["O", 0.4601, 0.9678, 0.9626], ["N", 0.3395, 0.0446, 0.8488], ["O", 0.0093, 0.0161, 0.6393], ["N", 0.4017, 0.9937, 0.9089], ["N", 0.9959, 0.1724, 0.6906], ["O", 0.9841, 0.513, 0.7923], ["Hf", 0.2657, 0.0408, 0.8883], ["O", 0.465, 0.8072, 0.8508], ["Hf", 0.8728, 0.5199, 0.8258], ["Hf", 0.342, 0.5085, 0.6657], ["Mg", 0.6677, 0.1452, 0.7741], ["O", 0.6473, 0.1219, 0.8557], ["O", 0.3971, 0.5587, 0.8183], ["N", 0.063, 0.8783, 0.7452]]}, "structure_after_r2scan": {"lattice_angstrom": [[9.567, 5.524, 0.0], [-9.567, 5.524, 0.0], [0.0, 0.0, 46.664]], "sites_fractional": [["Ga", 0.0076, 0.507, 0.6037], ["Ga", 0.1728, 0.8394, 0.6022], ["Ga", 0.0044, 0.0045, 0.5992], ["Ga", 0.1704, 0.3432, 0.6018], ["Ga", 0.3388, 0.6729, 0.6027], ["Ga", 0.336, 0.1707, 0.5987], ["Ga", 0.5062, 0.5095, 0.6016], ["Ga", 0.6694, 0.8375, 0.6033], ["Ga", 0.5022, 0.9991, 0.6006], ["Ga", 0.6704, 0.3376, 0.5939], ["Ga", 0.8383, 0.6727, 0.6038], ["Ga", 0.8422, 0.1756, 0.6009], ["N", 0.1715, 0.6707, 0.5883], ["N", 0.3396, 0.0051, 0.5865], ["N", 0.1699, 0.1741, 0.5869], ["N", 0.34, 0.5075, 0.5876], ["N", 0.5042, 0.8355, 0.5874], ["N", 0.5048, 0.3415, 0.5872], ["N", 0.6732, 0.673, 0.5879], ["N", 0.8357, 0.005, 0.5877], ["N", 0.6705, 0.1694, 0.5879], ["N", 0.8392, 0.5053, 0.5885], ["N", 0.0036, 0.8364, 0.5874], ["N", 0.0037, 0.3422, 0.5871], ["Ga", 0.1678, 0.6672, 0.5465], ["Ga", 0.3334, 0.9994, 0.5454], ["Ga", 0.1663, 0.168, 0.5454], ["Ga", 0.334, 0.5014, 0.5461], ["Ga", 0.5003, 0.8324, 0.5459], ["Ga", 0.499, 0.335, 0.5447], ["Ga", 0.668, 0.6682, 0.5464], ["Ga", 0.8328, 0.9997, 0.5459], ["Ga", 0.667, 0.1649, 0.545], ["Ga", 0.8372, 0.5036, 0.5456], ["Ga", 0.0005, 0.8333, 0.5459], ["Ga", 0.001, 0.3351, 0.5458], ["N", 0.0, 0.5, 0.5319], ["N", 0.1667, 0.8333, 0.5319], ["N", 0.0, 0.0, 0.5319], ["N", 0.1667, 0.3333, 0.5319], ["N", 0.3333, 0.6667, 0.5319], ["N", 0.3333, 0.1667, 0.5319], ["N", 0.5, 0.5, 0.5319], ["N", 0.6667, 0.8333, 0.5319], ["N", 0.5, 0.0, 0.5319], ["N", 0.6667, 0.3333, 0.5319], ["N", 0.8333, 0.6667, 0.5319], ["N", 0.8333, 0.1667, 0.5319], ["Ga", 0.0, 0.5, 0.49], ["Ga", 0.1667, 0.8333, 0.49], ["Ga", 0.0, 0.0, 0.49], ["Ga", 0.1667, 0.3333, 0.49], ["Ga", 0.3333, 0.6667, 0.49], ["Ga", 0.3333, 0.1667, 0.49], ["Ga", 0.5, 0.5, 0.49], ["Ga", 0.6667, 0.8333, 0.49], ["Ga", 0.5, 0.0, 0.49], ["Ga", 0.6667, 0.3333, 0.49], ["Ga", 0.8333, 0.6667, 0.49], ["Ga", 0.8333, 0.1667, 0.49], ["N", 0.1667, 0.6667, 0.4762], ["N", 0.3333, 1.0, 0.4762], ["N", 0.1667, 0.1667, 0.4762], ["N", 0.3333, 0.5, 0.4762], ["N", 0.5, 0.8333, 0.4762], ["N", 0.5, 0.3333, 0.4762], ["N", 0.6667, 0.6667, 0.4762], ["N", 0.8333, 1.0, 0.4762], ["N", 0.6667, 0.1667, 0.4762], ["N", 0.8333, 0.5, 0.4762], ["N", 0.0, 0.8333, 0.4762], ["N", 1.0, 0.3333, 0.4762], ["Ga", 0.1667, 0.6667, 0.4343], ["Ga", 0.3333, 1.0, 0.4343], ["Ga", 0.1667, 0.1667, 0.4343], ["Ga", 0.3333, 0.5, 0.4343], ["Ga", 0.5, 0.8333, 0.4343], ["Ga", 0.5, 0.3333, 0.4343], ["Ga", 0.6667, 0.6667, 0.4343], ["Ga", 0.8333, 1.0, 0.4343], ["Ga", 0.6667, 0.1667, 0.4343], ["Ga", 0.8333, 0.5, 0.4343], ["Ga", 0.0, 0.8333, 0.4343], ["Ga", 1.0, 0.3333, 0.4343], ["N", 0.0, 0.5, 0.4206], ["N", 0.1667, 0.8333, 0.4206], ["N", 0.0, 0.0, 0.4206], ["N", 0.1667, 0.3333, 0.4206], ["N", 0.3333, 0.6667, 0.4206], ["N", 0.3333, 0.1667, 0.4206], ["N", 0.5, 0.5, 0.4206], ["N", 0.6667, 0.8333, 0.4206], ["N", 0.5, 0.0, 0.4206], ["N", 0.6667, 0.3333, 0.4206], ["N", 0.8333, 0.6667, 0.4206], ["N", 0.8333, 0.1667, 0.4206], ["Ga", 0.0, 0.5, 0.3786], ["Ga", 0.1667, 0.8333, 0.3786], ["Ga", 0.0, 0.0, 0.3786], ["Ga", 0.1667, 0.3333, 0.3786], ["Ga", 0.3333, 0.6667, 0.3786], ["Ga", 0.3333, 0.1667, 0.3786], ["Ga", 0.5, 0.5, 0.3786], ["Ga", 0.6667, 0.8333, 0.3786], ["Ga", 0.5, 0.0, 0.3786], ["Ga", 0.6667, 0.3333, 0.3786], ["Ga", 0.8333, 0.6667, 0.3786], ["Ga", 0.8333, 0.1667, 0.3786], ["N", 0.1667, 0.6667, 0.3649], ["N", 0.3333, 1.0, 0.3649], ["N", 0.1667, 0.1667, 0.3649], ["N", 0.3333, 0.5, 0.3649], ["N", 0.5, 0.8333, 0.3649], ["N", 0.5, 0.3333, 0.3649], ["N", 0.6667, 0.6667, 0.3649], ["N", 0.8333, 1.0, 0.3649], ["N", 0.6667, 0.1667, 0.3649], ["N", 0.8333, 0.5, 0.3649], ["N", 0.0, 0.8333, 0.3649], ["N", 1.0, 0.3333, 0.3649], ["H", 0.3333, 1.0, 0.3431], ["H", 0.1667, 0.1667, 0.3431], ["H", 0.3333, 0.5, 0.3431], ["H", 0.5, 0.8333, 0.3431], ["H", 0.6667, 0.6667, 0.3431], ["H", 0.6667, 0.1667, 0.3431], ["H", 0.8333, 0.5, 0.3431], ["H", 0.0, 0.8333, 0.3431], ["H", 1.0, 0.3333, 0.3431], ["Ga", 0.9989, 0.4946, 0.0006], ["Ga", 0.1591, 0.8307, 0.9991], ["Ga", 0.9905, 0.992, 0.995], ["Ga", 0.1649, 0.3278, 0.9991], ["Ga", 0.3268, 0.6614, 0.0006], ["Ga", 0.3299, 0.1632, 0.9994], ["Ga", 0.4973, 0.4969, 0.0011], ["Ga", 0.6625, 0.8296, 0.0018], ["Ga", 0.4931, 0.9904, 0.0017], ["Ga", 0.6603, 0.3234, 0.0024], ["Ga", 0.83, 0.6588, 0.9981], ["Ga", 0.8307, 0.1659, 0.0024], ["N", 0.1628, 0.6668, 0.0137], ["N", 0.3266, 0.9961, 0.0136], ["N", 0.1594, 0.158, 0.0116], ["N", 0.3289, 0.4951, 0.0141], ["N", 0.4951, 0.8257, 0.0149], ["N", 0.4956, 0.3299, 0.0141], ["N", 0.6658, 0.6635, 0.0133], ["N", 0.8307, 0.9956, 0.0136], ["N", 0.6598, 0.1574, 0.0152], ["N", 0.8293, 0.4927, 0.0142], ["N", 0.9941, 0.8302, 0.0125], ["N", 0.0015, 0.3292, 0.0146], ["Ga", 0.1662, 0.6673, 0.0555], ["Ga", 0.3318, 0.9995, 0.0554], ["Ga", 0.1648, 0.1649, 0.0543], ["Ga", 0.3323, 0.4992, 0.0556], ["Ga", 0.4994, 0.8323, 0.0562], ["Ga", 0.4991, 0.3328, 0.0558], ["Ga", 0.6673, 0.6662, 0.0554], ["Ga", 0.8342, 0.9993, 0.0553], ["Ga", 0.6658, 0.1654, 0.0564], ["Ga", 0.8333, 0.4998, 0.0556], ["Ga", 0.9992, 0.8336, 0.0545], ["Ga", 0.0011, 0.3333, 0.0559], ["N", 0.0, 0.5, 0.0694], ["N", 0.1667, 0.8333, 0.0694], ["N", 0.0, 0.0, 0.0694], ["N", 0.1667, 0.3333, 0.0694], ["N", 0.3333, 0.6667, 0.0694], ["N", 0.3333, 0.1667, 0.0694], ["N", 0.5, 0.5, 0.0694], ["N", 0.6667, 0.8333, 0.0694], ["N", 0.5, 0.0, 0.0694], ["N", 0.6667, 0.3333, 0.0694], ["N", 0.8333, 0.6667, 0.0694], ["N", 0.8333, 0.1667, 0.0694], ["Ga", 0.0, 0.5, 0.1113], ["Ga", 0.1667, 0.8333, 0.1113], ["Ga", 0.0, 0.0, 0.1113], ["Ga", 0.1667, 0.3333, 0.1113], ["Ga", 0.3333, 0.6667, 0.1113], ["Ga", 0.3333, 0.1667, 0.1113], ["Ga", 0.5, 0.5, 0.1113], ["Ga", 0.6667, 0.8333, 0.1113], ["Ga", 0.5, 0.0, 0.1113], ["Ga", 0.6667, 0.3333, 0.1113], ["Ga", 0.8333, 0.6667, 0.1113], ["Ga", 0.8333, 0.1667, 0.1113], ["N", 0.1667, 0.6667, 0.125], ["N", 0.3333, 1.0, 0.125], ["N", 0.1667, 0.1667, 0.125], ["N", 0.3333, 0.5, 0.125], ["N", 0.5, 0.8333, 0.125], ["N", 0.5, 0.3333, 0.125], ["N", 0.6667, 0.6667, 0.125], ["N", 0.8333, 1.0, 0.125], ["N", 0.6667, 0.1667, 0.125], ["N", 0.8333, 0.5, 0.125], ["N", 0.0, 0.8333, 0.125], ["N", 1.0, 0.3333, 0.125], ["Ga", 0.1667, 0.6667, 0.167], ["Ga", 0.3333, 1.0, 0.167], ["Ga", 0.1667, 0.1667, 0.167], ["Ga", 0.3333, 0.5, 0.167], ["Ga", 0.5, 0.8333, 0.167], ["Ga", 0.5, 0.3333, 0.167], ["Ga", 0.6667, 0.6667, 0.167], ["Ga", 0.8333, 1.0, 0.167], ["Ga", 0.6667, 0.1667, 0.167], ["Ga", 0.8333, 0.5, 0.167], ["Ga", 0.0, 0.8333, 0.167], ["Ga", 1.0, 0.3333, 0.167], ["N", 0.0, 0.5, 0.1807], ["N", 0.1667, 0.8333, 0.1807], ["N", 0.0, 0.0, 0.1807], ["N", 0.1667, 0.3333, 0.1807], ["N", 0.3333, 0.6667, 0.1807], ["N", 0.3333, 0.1667, 0.1807], ["N", 0.5, 0.5, 0.1807], ["N", 0.6667, 0.8333, 0.1807], ["N", 0.5, 0.0, 0.1807], ["N", 0.6667, 0.3333, 0.1807], ["N", 0.8333, 0.6667, 0.1807], ["N", 0.8333, 0.1667, 0.1807], ["Ga", 0.0, 0.5, 0.2226], ["Ga", 0.1667, 0.8333, 0.2226], ["Ga", 0.0, 0.0, 0.2226], ["Ga", 0.1667, 0.3333, 0.2226], ["Ga", 0.3333, 0.6667, 0.2226], ["Ga", 0.3333, 0.1667, 0.2226], ["Ga", 0.5, 0.5, 0.2226], ["Ga", 0.6667, 0.8333, 0.2226], ["Ga", 0.5, 0.0, 0.2226], ["Ga", 0.6667, 0.3333, 0.2226], ["Ga", 0.8333, 0.6667, 0.2226], ["Ga", 0.8333, 0.1667, 0.2226], ["N", 0.1667, 0.6667, 0.2363], ["N", 0.3333, 1.0, 0.2363], ["N", 0.1667, 0.1667, 0.2363], ["N", 0.3333, 0.5, 0.2363], ["N", 0.5, 0.8333, 0.2363], ["N", 0.5, 0.3333, 0.2363], ["N", 0.6667, 0.6667, 0.2363], ["N", 0.8333, 1.0, 0.2363], ["N", 0.6667, 0.1667, 0.2363], ["N", 0.8333, 0.5, 0.2363], ["N", 0.0, 0.8333, 0.2363], ["N", 1.0, 0.3333, 0.2363], ["H", 0.3333, 1.0, 0.2582], ["H", 0.1667, 0.1667, 0.2582], ["H", 0.3333, 0.5, 0.2582], ["H", 0.5, 0.8333, 0.2582], ["H", 0.6667, 0.6667, 0.2582], ["H", 0.6667, 0.1667, 0.2582], ["H", 0.8333, 0.5, 0.2582], ["H", 0.0, 0.8333, 0.2582], ["H", 1.0, 0.3333, 0.2582], ["N", 0.4334, 0.65, 0.7611], ["Mg", 0.9783, 0.344, 0.7759], ["Hf", 0.5987, 0.5647, 0.8267], ["Hf", 0.459, 0.765, 0.7993], ["O", 0.4621, 0.7727, 0.9063], ["O", 0.1642, 0.4194, 0.7612], ["O", 0.8108, 0.1586, 0.743], ["O", 0.8884, 0.0835, 0.8507], ["Mg", 0.8766, 0.5363, 0.6697], ["Hf", 0.8224, 0.4576, 0.9445], ["O", 0.0141, 0.7082, 0.693], ["O", 0.2074, 0.7307, 0.7409], ["O", 0.5477, 0.3773, 0.9161], ["O", 0.6345, 0.2564, 0.7436], ["O", 0.0675, 0.1242, 0.7423], ["Hf", 0.6749, 0.5074, 0.8879], ["N", 0.0379, 0.6713, 0.8495], ["O", 0.8636, 0.1902, 0.6404], ["Hf", 0.8528, 0.2028, 0.875], ["O", 0.5236, 0.1481, 0.6886], ["Hf", 0.3018, 0.8206, 0.9373], ["N", 0.8382, 0.6366, 0.9582], ["Hf", 0.5336, 0.9604, 0.8835], ["O", 0.8237, 0.1577, 0.9635], ["O", 0.0049, 0.3452, 0.9033], ["O", 0.0123, 0.5157, 0.6438], ["Mg", 0.2494, 0.5833, 0.7333], ["O", 0.5457, 0.467, 0.7882], ["O", 0.8424, 0.4837, 0.9021], ["O", 0.3482, 0.6808, 0.6431], ["O", 0.8624, 0.8667, 0.6881], ["O", 0.1038, 0.8747, 0.8011], ["O", 0.6005, 0.9643, 0.7924], ["Hf", 0.3658, 0.039, 0.6614], ["O", 0.3465, 0.504, 0.9129], ["Mg", 0.937, 0.7766, 0.8642], ["N", 0.1734, 0.3601, 0.6413], ["Hf", 0.0922, 0.7166, 0.7751], ["Hf", 0.4855, 0.2798, 0.7636], ["O", 0.4127, 0.399, 0.7401], ["Hf", 0.3548, 0.3303, 0.9338], ["O", 0.5003, 0.9895, 0.64], ["Hf", 0.1342, 0.0432, 0.7764], ["N", 0.671, 0.8459, 0.644], ["O", 0.2791, 0.7674, 0.7999], ["O", 0.1476, 0.8331, 0.9573], ["Hf", 0.8463, 0.0248, 0.6633], ["N", 0.1845, 0.8539, 0.6419], ["Hf", 0.336, 0.4461, 0.7808], ["N", 0.6971, 0.0072, 0.6946], ["N", 0.7244, 0.0465, 0.9036], ["O", 0.4891, 0.5076, 0.9612], ["Hf", 0.3921, 0.6228, 0.8711], ["O", 0.265, 0.2106, 0.9008], ["O", 0.3423, 0.8597, 0.6886], ["Hf", 0.7953, 0.0059, 0.941], ["Hf", 0.0444, 0.5376, 0.8779], ["Hf", 0.2365, 0.2022, 0.7171], ["N", 0.1974, 0.0293, 0.6888], ["Hf", 0.561, 0.6315, 0.7315], ["O", 0.5159, 0.532, 0.6416], ["Hf", 0.8643, 0.0237, 0.7279], ["O", 0.8104, 0.7146, 0.8996], ["O", 0.6581, 0.2994, 0.963], ["N", 0.9358, 0.9965, 0.7908], ["O", 0.5495, 0.5804, 0.8691], ["N", 0.9967, 0.4719, 0.961], ["Hf", 0.4816, 0.6635, 0.9406], ["Hf", 0.5366, 0.1982, 0.8372], ["Hf", 0.6985, 0.1962, 0.7082], ["N", 0.3202, 0.6587, 0.9596], ["O", 0.287, 0.2412, 0.7889], ["Hf", 0.8349, 0.7819, 0.7883], ["O", 0.5422, 0.1953, 0.796], ["Mg", 0.499, 0.1429, 0.9438], ["O", 0.6987, 0.5835, 0.7032], ["O", 0.3548, 0.1848, 0.9598], ["N", 0.7572, 0.8015, 0.7438], ["Hf", 0.0182, 0.3473, 0.6695], ["O", 0.1852, 0.5181, 0.6906], ["N", 0.8125, 0.6747, 0.8275], ["O", 0.3421, 0.1761, 0.6376], ["O", 0.8478, 0.3622, 0.6883], ["O", 0.8918, 0.3828, 0.8527], ["N", 0.9521, 0.9638, 0.9537], ["Mg", 0.184, 0.1881, 0.6567], ["O", 0.8348, 0.2097, 0.8001], ["Hf", 0.5209, 0.8589, 0.6722], ["N", 0.6393, 0.409, 0.8473], ["Hf", 0.9607, 0.8076, 0.9336], ["O", 0.6622, 0.7776, 0.809], ["Hf", 0.2364, 0.9175, 0.7221], ["O", 0.0809, 0.8847, 0.8951], ["N", 0.842, 0.6735, 0.6442], ["Hf", 0.1368, 0.4638, 0.936], ["Mg", 0.1884, 0.6889, 0.665], ["O", 0.165, 0.646, 0.9127], ["N", 0.8689, 0.6329, 0.7662], ["O", 0.3205, 0.3361, 0.6851], ["O", 0.6447, 0.8316, 0.9606], ["Hf", 0.8805, 0.7161, 0.7279], ["Hf", 0.6829, 0.6806, 0.6663], ["O", 0.1898, 0.3368, 0.9585], ["Hf", 0.7951, 0.0239, 0.8126], ["N", 0.3221, 0.1074, 0.7438], ["Hf", 0.0278, 0.8556, 0.6638], ["N", 0.5038, 0.6762, 0.6928], ["O", 0.1995, 0.5212, 0.8615], ["Mg", 0.2207, 0.846, 0.8312], ["O", 0.4585, 0.9668, 0.9631], ["N", 0.3451, 0.0446, 0.8494], ["O", 0.0105, 0.0124, 0.6394], ["N", 0.4015, 0.9975, 0.9095], ["N", 0.0008, 0.1721, 0.6905], ["O", 0.9961, 0.5177, 0.7929], ["Hf", 0.2678, 0.0443, 0.8882], ["O", 0.4647, 0.8102, 0.8507], ["Hf", 0.877, 0.5231, 0.8251], ["Hf", 0.3442, 0.5073, 0.6659], ["Mg", 0.6713, 0.148, 0.7745], ["O", 0.6503, 0.1265, 0.856], ["O", 0.4, 0.5627, 0.8194], ["N", 0.0673, 0.873, 0.7457]]}, "definitions": "The barrier for holes is the channel's valence edge less the insulator's, and that for electrons is the insulator's conduction edge less the channel's. By our own rule, the glass's valence edge passes over one filled level for every 20 anions, which in oxides usually puts it 0.2 to 0.7 eV under the highest, and with nitrogen can put it further. Its conduction edge passes over up to as many empty levels that are spread over fewer than ten atoms.", "run_times": ["r²SCAN and HSE06 on the channel's crystal (4 atoms): 11 s on 16 vCPUs (Intel Xeon).", "melt, quench and vibrations of the glass with PET-MAD, 6 runs (103 atoms): 2,665 to 5,043 s each on 4 vCPUs (AMD EPYC).", "r²SCAN relaxation of the glass in the DFT code, 6 runs (103 atoms): 160 to 564 s each on 16 vCPUs (AMD EPYC, Intel Xeon).", "levels of the glass in the DFT code, once with HSE06 and twice with dielectric-dependent PBE0, 6 runs (103 atoms): 505 to 885 s each on 16 vCPUs (AMD EPYC, Intel Xeon).", "melt and quench of the insulator on the channel with PET-MAD, 10 runs (291 atoms): 1,194 to 2,089 s each on 16 vCPUs (AMD EPYC).", "r²SCAN relaxation of the stack in the DFT code, 10 runs (381 atoms): 440 to 851 s each on 16 vCPUs (AMD EPYC, Intel Xeon)."]}